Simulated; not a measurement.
{"formula": "Ba2GdRuO6", "space_group": "Fm-3m", "property": "electric field gradients and quadrupole couplings", "method": {"name": "r²SCAN", "program": "dft", "known_error": "In our tests on 74 crystals, none a known magnet or with a U, 83 quadrupole couplings lay typically 10% from the measured ones, but small ones can be far off, and in four salts with nearly degenerate d orbitals Fe's Mössbauer splittings were mostly 1.6 to 3 times too large."}, "notes": ["The gradients are for atoms at rest. Vzz is the tensor's principal value of largest size. A coupling is the size of eQVzz/h, for the isotope's tabulated quadrupole moment Q (Stone, IAEA, INDC(NDS)-0833, 2021).", "Spin–orbit coupling is left out, which can move the gradients at and beside Gd. In our tests it moved some heavy elements' by next to nothing, and Bi's in Bi₂Se₃ by over half.", "The gradient at Gd is less sure than the known error says: in our tests on three metals, Gd's was 0.4 to 1.6 times the measured one.", "The gradients are those of the magnetic state, whose order, uneven filling of the orbitals or slight distortion can give a site a gradient or an asymmetry that the structure's symmetry forbids. Where it makes a site's atoms differ, the largest is given. An NQR line leaves out the hyperfine field of that order, which would split it.", "The remaining notes are on the crystal's structure and ground state.", "r²SCAN can choose the wrong magnetic order, or give one to a crystal that really has none."], "caution": "The crystal's structure or ground state is in some doubt; see the notes after the results.", "values": {"sites": {"Ba": {"Vzz_1e21_V_per_m2": 0.177, "asymmetry": 0.0, "isotope": "137Ba", "quadrupole_coupling_size_MHz": 1.01, "highest_NQR_line_MHz": 0.506}, "Gd": {"Vzz_1e21_V_per_m2": -0.187, "asymmetry": 0.0, "isotope": "155Gd", "quadrupole_coupling_size_MHz": 5.74, "highest_NQR_line_MHz": 2.87}, "Ru": {"Vzz_1e21_V_per_m2": 0.055, "asymmetry": 0.0, "isotope": "101Ru", "quadrupole_coupling_size_MHz": 0.611, "highest_NQR_line_MHz": 0.183}, "O": {"Vzz_1e21_V_per_m2": 4.98, "asymmetry": 0.0, "Vzz_axis": "along ⟨100⟩ (towards a neighbouring Ru)", "isotope": "17O", "quadrupole_coupling_size_MHz": 3.08, "highest_NQR_line_MHz": 0.925}}}, "structure": {"cell": {"a": 8.412}, "sites": [["Ba", "8c", 0.25, 0.25, 0.25], ["Gd", "4a", 0, 0, 0], ["Ru", "4b", 0.5, 0.5, 0.5], ["O", "24e", 0.2676, 0, 0]], "relaxed_in": "r²SCAN", "starting_structure": "a guess, made by putting other elements into another crystal's structure, and relaxing or resizing it with learned potentials"}, "ground_state": {"method": "r²SCAN", "program": "dft", "energy_above_hull_meV_per_atom": 0, "magnetic_order": "antiferromagnetic"}, "notes_on_the_results": {"notes": ["Among the atoms of O, Vzz lies along 3 different directions.", "By Löwdin's projections, O's p orbital along the axis of Vzz holds 1.55 electrons, and the two across it 1.69 each on average. These counts move charge from anions to cations, so they compare only between sites with like neighbours, and to about 0.03 electron. In our tests an imbalance of under 0.2 electron followed the gradient poorly.", "The remaining notes are on the crystal's structure and ground state.", "Without a U, the gap in r²SCAN of a compound with moments on an open d shell can be several times too narrow.", "The ground state leaves out spin–orbit coupling, which is strong on Ru, and can change or remove the moments, and with them the order and any gap."]}, "run_times": {"this_property": ["r²SCAN single point with electric field gradients (20 atoms, 150 k-points, spin-polarised): 33 s on 16 vCPUs (Intel Xeon).", "r²SCAN single point (20 atoms, 150 k-points, spin-polarised): 41 s on 16 vCPUs (Intel Xeon).", "Together these used 20 vCPU-minutes."]}}